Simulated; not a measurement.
{"material": "amorphous SiO₂/largely crystalline HfO₂ with an oxide layer of 50% Hg and 50% Lu", "family": "dipole layers between amorphous silica and largely crystalline hafnia", "design": {"dopant": "Lu", "codopant": "Hg", "share": 50}, "added_cations_1e14_per_cm2": {"Hg": 3.63, "Lu": 3.63}, "method": "Learned potentials made this structure. NEP89 quenched the two films, and PET-MAD relaxed them, and then, with every mass set to 25 u, melted the middle of the stack at 5000 K, held it at 3200 K for 4.5 ps, cooled it to 1400 K in 9 ps and then to 100 K, and relaxed it. r²SCAN at 500 eV (PAW, Γ point, dipole correction) then relaxed it for up to 12 steps, towards 0.12 eV/Å. Atoms tagged 0 stayed where the potentials put them, and those tagged 2 moved as one body. The undoped stacks' and crystalline oxides' values were calculated beforehand in the DFT code, with the same PAW files. A threshold shift is the vacuum step of a blank, which is the same stack with a layer of HfO₂, less this stack's.", "check_against_measurements": "This method missed its check: for six elements, differences between mean shifts were 0.32 V off, where 0.25 was allowed and predicting no change gives 0.44. That supports a large change's direction, and not its size. The other quantities are unchecked. No measured shift was compared for Hg. No measured shift was compared for Lu.", "limits": "There is no silicon channel, gate metal or fixed charge, and the layer was put at the interface by hand. The potentials have no explicit long-range electrostatics. PET-MAD's energies favour large dipoles more than r²SCAN's do, so it probably exaggerates differences between layers. The slab's free faces can set its gap. The melt's height is fixed by an assumed volume for each oxide, which the added thickness mostly repeats.", "note": "This is one small glass. Its step scatters from glass to glass by 0.6 to 1.2 V, depending on the layer, so only the mean of many is a prediction. A state's shares are as the DFT code divides it among the atoms, and another division would give other shares.", "zero_of_the_shifts": "The blank only adds HfO₂ to HfO₂, which should shift nothing, yet its vacuum step lies 0.26 ± 0.05 V from that of the stack with no layer, for an unknown cause. So the zero of these shifts is unsure by about that much, and those from the blank were mostly more negative than the measured ones.", "r2SCAN": {"vacuum_step_hafnia_less_silica_eV": -1.375, "slab_gap_eV": 2.14, "highest_filled_state_shares": {"Si": 0.02, "O": 0.83, "Hf": 0.01, "Lu": 0.13, "Hg": 0.02}, "lowest_empty_state_shares": {"Si": 0.02, "O": 0.48, "Hf": 0.04, "Lu": 0.0, "Hg": 0.46}, "threshold_shift_V": -0.098, "largest_force_left_eV_per_angstrom": 0.102, "dopants": {"Hg": {"effective_coordination_number": 2.53, "oxygen_bond_angstrom": 2.077, "share_of_its_oxygens_on_Si": 0.3, "share_of_its_oxygens_on_Hf": 0.7}, "Lu": {"effective_coordination_number": 5.17, "oxygen_bond_angstrom": 2.182, "share_of_its_oxygens_on_Si": 0.33, "share_of_its_oxygens_on_Hf": 0.67}}, "Si_O_Si_bridges": 44, "oxygens_on_one_Si": 8, "O_O_bonds": 0}, "structure_from_the_learned_potentials": {"cell_angstrom": [10.5, 10.5, 29.0], "elements": "Si Si O O O O O Si O O Si O O O Si O O O Si O O Si Si O O O O Si O O O O Si O Si O Si O Si O O O O O Si O Si Si Si O O Si Si O O O O O O Si O O O O O Si O Si Si O Si O O O O Hf O Hf Hf Hf O O O O O O Hf Hf Hf O O O Hf Hf Hf O O O O O Hf O O O O Hf Hf O O Hf O Hf O O O Hf Hf O O O Hf Hf O O Hf O Hf Hf O Hf O Hf O O O O O O O O O O O O O O O Lu O Lu O Hg Hg O O Hg Lu Hg Lu O O O", "tags": "000111010100000011001001000110110001111011011111100000000101101100010110222122122112112112122112112122221111222212121212121111222122111111112222111111111111111111", "positions_angstrom": [[7.484, 8.54, 6.346], [7.099, 0.85, 6.334], [1.597, 6.34, 6.003], [5.712, 0.218, 11.888], [5.244, 4.474, 12.133], [8.38, 0.254, 11.488], [4.735, 9.194, 9.012], [1.906, 9.487, 11.618], [6.748, 2.186, 5.468], [0.476, 10.2, 11.341], [2.865, 2.581, 6.471], [6.34, 3.605, 7.578], [8.898, 7.745, 6.392], [1.711, 3.65, 6.034], [1.023, 4.974, 6.645], [5.766, 0.5, 7.234], [3.307, 6.285, 11.931], [7.655, 4.621, 12.642], [5.43, 6.338, 6.109], [4.28, 2.982, 5.83], [6.952, 2.477, 11.273], [6.027, 9.98, 8.484], [9.657, 0.68, 8.164], [10.05, 2.421, 11.736], [5.428, 6.012, 7.724], [2.886, 7.628, 7.96], [1.308, 4.886, 8.247], [3.667, 4.695, 11.746], [1.056, 6.383, 10.725], [9.919, 5.189, 6.453], [6.723, 0.428, 9.559], [9.328, 1.005, 13.923], [6.574, 5.019, 8.361], [10.076, 2.051, 8.959], [5.82, 3.424, 6.037], [1.618, 2.667, 10.277], [6.946, 0.854, 11.081], [2.732, 3.942, 12.766], [1.731, 6.652, 12.192], [6.456, 7.503, 5.68], [3.989, 1.704, 10.581], [10.057, 4.464, 10.0], [7.07, 8.876, 7.894], [1.623, 8.251, 12.643], [6.633, 4.044, 11.419], [6.663, 4.771, 9.97], [10.454, 2.036, 13.301], [4.267, 0.982, 12.048], [9.478, 9.768, 10.795], [3.097, 2.569, 8.07], [2.08, 8.963, 5.874], [1.762, 10.338, 6.704], [2.645, 7.499, 6.356], [8.332, 1.097, 7.354], [2.472, 10.2, 8.148], [7.482, 9.965, 5.534], [10.321, 6.966, 8.404], [2.473, 8.766, 10.303], [4.007, 6.961, 5.666], [0.443, 5.721, 9.384], [3.085, 10.353, 12.271], [2.395, 1.121, 5.95], [9.467, 9.957, 9.202], [3.62, 4.246, 10.164], [0.201, 0.15, 7.034], [9.241, 6.435, 7.282], [7.943, 5.784, 7.974], [0.036, 2.908, 10.267], [3.154, 8.936, 8.882], [10.341, 3.443, 14.148], [3.095, 2.772, 9.692], [5.884, 4.93, 5.382], [5.526, 4.228, 21.602], [5.528, 7.728, 21.595], [8.054, 0.734, 21.796], [0.293, 7.557, 19.454], [8.051, 7.732, 21.793], [4.269, 0.728, 23.179], [5.451, 0.762, 19.499], [9.519, 4.23, 23.191], [2.799, 7.725, 21.786], [4.339, 1.71, 13.448], [4.169, 6.059, 19.601], [0.279, 0.741, 21.598], [2.671, 2.569, 15.957], [1.518, 5.971, 19.803], [4.271, 4.226, 23.185], [8.932, 0.12, 15.681], [2.826, 9.392, 17.578], [5.559, 2.48, 23.559], [1.389, 1.451, 13.645], [0.275, 4.228, 21.608], [9.52, 7.731, 23.18], [8.062, 6.054, 18.474], [0.032, 4.182, 19.436], [3.12, 2.474, 23.614], [3.969, 4.328, 17.815], [6.687, 2.606, 19.974], [0.311, 9.482, 23.542], [2.136, 9.383, 15.645], [1.688, 9.478, 22.075], [0.277, 7.727, 21.598], [2.803, 0.731, 21.789], [3.121, 9.476, 23.6], [8.202, 2.141, 16.142], [7.855, 2.709, 18.107], [5.266, 4.261, 19.432], [9.145, 4.466, 17.857], [8.37, 5.986, 23.613], [9.523, 0.732, 23.183], [5.53, 0.738, 21.6], [1.684, 2.478, 22.088], [9.799, 8.724, 15.154], [5.559, 9.479, 23.547], [1.364, 4.266, 17.906], [6.936, 5.98, 22.085], [2.678, 2.723, 17.956], [8.051, 4.231, 21.805], [2.28, 5.848, 15.944], [3.121, 5.981, 23.611], [5.265, 7.736, 19.418], [6.938, 9.482, 22.083], [4.233, 2.34, 19.286], [9.292, 7.647, 18.121], [5.71, 8.574, 16.252], [1.5, 2.611, 19.884], [4.268, 7.725, 23.175], [1.683, 5.975, 22.087], [8.372, 9.481, 23.611], [2.742, 5.949, 17.933], [0.31, 5.983, 23.559], [6.935, 2.482, 22.09], [1.201, 9.348, 19.885], [9.426, 2.42, 19.335], [6.734, 0.961, 18.04], [9.451, 5.912, 19.936], [6.682, 6.042, 19.975], [9.745, 0.145, 17.542], [6.683, 9.424, 20.0], [4.092, 7.638, 17.547], [8.372, 2.48, 23.619], [5.559, 5.979, 23.551], [0.311, 2.478, 23.562], [2.8, 4.227, 21.802], [6.667, 4.377, 17.993], [2.096, 0.74, 17.975], [5.603, 7.386, 14.724], [1.815, 4.141, 14.61], [6.622, 7.618, 17.855], [2.998, 0.813, 14.812], [4.41, 10.081, 16.407], [9.271, 8.39, 13.259], [8.058, 3.359, 14.465], [4.244, 9.595, 19.23], [7.253, 9.69, 15.737], [6.616, 6.09, 13.683], [1.19, 7.581, 15.311], [8.258, 9.64, 18.659], [0.417, 0.802, 19.358], [1.056, 6.087, 13.545], [9.106, 8.258, 11.267], [1.488, 7.718, 17.723]]}, "structure_after_r2SCAN": {"cell_angstrom": [10.5, 10.5, 29.0], "elements": "Si Si O O O O O Si O O Si O O O Si O O O Si O O Si Si O O O O Si O O O O Si O Si O Si O Si O O O O O Si O Si Si Si O O Si Si O O O O O O Si O O O O O Si O Si Si O Si O O O O Hf O Hf Hf Hf O O O O O O Hf Hf Hf O O O Hf Hf Hf O O O O O Hf O O O O Hf Hf O O Hf O Hf O O O Hf Hf O O O Hf Hf O O Hf O Hf Hf O Hf O Hf O O O O O O O O O O O O O O O Lu O Lu O Hg Hg O O Hg Lu Hg Lu O O O", "tags": "000111010100000011001001000110110001111011011111100000000101101100010110222122122112112112122112112122221111222212121212121111222122111111112222111111111111111111", "positions_angstrom": [[7.484, 8.54, 6.346], [7.099, 0.85, 6.334], [1.597, 6.34, 6.003], [5.691, 0.212, 11.86], [5.154, 4.426, 12.111], [8.352, 0.217, 11.444], [4.735, 9.194, 9.012], [1.886, 9.505, 11.604], [6.748, 2.186, 5.468], [0.436, 10.148, 11.298], [2.865, 2.581, 6.471], [6.34, 3.605, 7.578], [8.898, 7.745, 6.392], [1.711, 3.65, 6.034], [1.023, 4.974, 6.645], [5.766, 0.5, 7.234], [3.267, 6.291, 11.948], [7.547, 4.75, 12.582], [5.43, 6.338, 6.109], [4.28, 2.982, 5.83], [6.931, 2.486, 11.299], [6.027, 9.98, 8.484], [9.657, 0.68, 8.164], [9.947, 2.456, 11.662], [5.428, 6.012, 7.724], [2.886, 7.628, 7.96], [1.308, 4.886, 8.247], [3.589, 4.696, 11.718], [1.074, 6.44, 10.653], [9.919, 5.189, 6.453], [6.704, 0.458, 9.544], [9.204, 1.034, 13.77], [6.574, 5.019, 8.361], [10.076, 2.051, 8.959], [5.82, 3.424, 6.037], [1.599, 2.654, 10.278], [6.932, 0.86, 11.07], [2.588, 3.95, 12.675], [1.684, 6.678, 12.135], [6.456, 7.503, 5.68], [3.995, 1.721, 10.525], [10.056, 4.489, 9.982], [7.07, 8.876, 7.894], [1.632, 8.271, 12.642], [6.561, 4.049, 11.402], [6.612, 4.774, 9.962], [10.351, 2.065, 13.214], [4.259, 1.003, 11.988], [9.444, 9.735, 10.741], [3.097, 2.569, 8.07], [2.08, 8.963, 5.874], [1.762, 10.338, 6.704], [2.645, 7.499, 6.356], [8.332, 1.097, 7.354], [2.472, 10.2, 8.148], [7.482, 9.965, 5.534], [10.321, 6.966, 8.404], [2.483, 8.772, 10.308], [4.007, 6.961, 5.666], [0.439, 5.732, 9.36], [3.062, 10.394, 12.229], [2.395, 1.121, 5.95], [9.446, 9.938, 9.158], [3.561, 4.277, 10.129], [0.201, 0.15, 7.034], [9.241, 6.435, 7.282], [7.943, 5.784, 7.974], [0.023, 2.932, 10.239], [3.154, 8.936, 8.882], [10.224, 3.449, 14.081], [3.069, 2.787, 9.678], [5.884, 4.93, 5.382], [5.28, 4.411, 21.284], [5.282, 7.912, 21.278], [7.808, 0.918, 21.479], [0.038, 7.725, 19.138], [7.805, 7.916, 21.476], [4.024, 0.911, 22.862], [5.201, 0.93, 19.189], [9.273, 4.414, 22.874], [2.554, 7.908, 21.469], [4.328, 1.783, 13.355], [3.94, 6.233, 19.331], [0.033, 0.924, 21.28], [2.558, 2.742, 15.74], [1.265, 6.141, 19.503], [4.025, 4.409, 22.867], [8.721, 0.173, 15.471], [2.555, 9.555, 17.396], [5.314, 2.663, 23.242], [1.273, 1.437, 13.483], [0.029, 4.411, 21.291], [9.274, 7.914, 22.862], [7.83, 6.224, 18.154], [-0.203, 4.364, 19.104], [2.874, 2.657, 23.296], [3.748, 4.503, 17.561], [6.463, 2.79, 19.661], [0.065, 9.666, 23.225], [1.92, 9.566, 15.459], [1.442, 9.662, 21.757], [0.031, 7.91, 21.28], [2.558, 0.914, 21.471], [2.875, 9.659, 23.283], [8.038, 2.21, 15.908], [7.615, 2.875, 17.816], [5.058, 4.439, 19.134], [8.914, 4.641, 17.526], [8.124, 6.169, 23.295], [9.277, 0.915, 22.865], [5.284, 0.921, 21.282], [1.438, 2.661, 21.77], [9.559, 8.733, 15.002], [5.313, 9.662, 23.229], [1.132, 4.45, 17.565], [6.69, 6.164, 21.767], [2.459, 2.913, 17.718], [7.805, 4.415, 21.488], [2.199, 6.052, 15.689], [2.875, 6.164, 23.293], [5.036, 7.902, 19.13], [6.692, 9.666, 21.766], [4.008, 2.518, 19.02], [9.052, 7.813, 17.808], [5.448, 8.734, 15.98], [1.259, 2.812, 19.575], [4.022, 7.909, 22.857], [1.437, 6.159, 21.77], [8.126, 9.665, 23.294], [2.539, 6.128, 17.679], [0.064, 6.166, 23.241], [6.69, 2.665, 21.772], [1.007, 9.512, 19.54], [9.203, 2.591, 19.01], [6.494, 1.13, 17.743], [9.205, 6.078, 19.619], [6.449, 6.217, 19.657], [9.57, 0.229, 17.302], [6.449, 9.593, 19.69], [3.851, 7.826, 17.303], [8.126, 2.664, 23.301], [5.313, 6.163, 23.234], [0.066, 2.661, 23.244], [2.554, 4.41, 21.484], [6.431, 4.542, 17.67], [1.884, 0.937, 17.704], [5.304, 7.571, 14.417], [1.642, 4.293, 14.501], [6.38, 7.775, 17.541], [2.908, 0.948, 14.686], [4.194, 10.265, 16.244], [9.084, 8.318, 13.12], [7.917, 3.468, 14.301], [4.002, 9.76, 19.001], [7.009, 9.802, 15.461], [6.395, 6.255, 13.492], [1.043, 7.749, 15.07], [8.033, 9.817, 18.406], [0.191, 0.978, 19.056], [0.846, 6.121, 13.386], [9.028, 8.212, 11.128], [1.243, 7.858, 17.437]]}, "run_times": ["melt and quench of 2 cells with the learned potential PET-MAD, 64 runs (162 atoms): 2,402 to 5,779 s each on 4 vCPUs (AMD EPYC, Intel Xeon).", "r²SCAN relaxation, 122 runs (162 atoms): 155 to 1,559 s each on 16 vCPUs (AMD EPYC, Intel Xeon).", "HSE06 single point, 3 runs (162 atoms): 502 to 911 s each on 16 vCPUs (AMD EPYC, Intel Xeon)."]}